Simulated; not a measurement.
{"reaction": "PH2(iPr) → PH3 + propene", "what": "β-Hydride elimination from iPr in isopropylphosphine, in the gas", "ligands": {"iPr": "isopropyl"}, "about": "Each species is calculated as one uncharged molecule in vacuum, in its lowest form found, whatever its form in a real solid, liquid or vapour. Molecules are chosen to fill series, and some have never been made.", "series": ["β-Hydride elimination from iPr in MH2(iPr), in the gas", "β-Hydride elimination from X in PH2X, in the gas"], "method": {"program": "The DFT code, in Gaussian basis sets, with all electrons and scalar relativity (X2C).", "structures": "Shapes, conformers and spins were searched with the learned potential OrbMol-v2. The lowest few of each spin were then relaxed in PBE0-D3(BJ), which also gave the harmonic vibrations. That used x2c-TZVPPall on C and H, and the energies' basis on other atoms.", "energies": "Single points on those structures, each with a search for lower electronic states, in x2c-TZVPPall (quadruple zeta from K on) with added diffuse functions, and with no counterpoise correction. Open shells are unrestricted, and so is a singlet where that lowers it. Each species has the spin that is lowest in ωB97M-V, which is the main method. ωB97M(2) is a double hybrid.", "CCSD(T)": "On restricted Hartree–Fock orbitals, in x2c-TZVPPall, plus MP2's change on going to x2c-QZVPPall with added diffuse functions. Hf to Hg instead have cc-pwCVTZ-PP and cc-pwCVQZ-PP, with core potentials. The valence is correlated, with any shells just under it, and the rest is frozen. It isn't extrapolated to a complete basis.", "thermal_terms": "An ideal gas at 1 bar, of rigid rotors with PBE0-D3(BJ)'s unscaled harmonic vibrations. The entropy of modes under about 100 cm⁻¹ is damped by Grimme's formula. Only one conformer counts, so entropies and free energies of floppy molecules are rough. All the methods share these terms, and the spin–orbit shift.", "charges_and_bond_orders": "Intrinsic charges and spin populations come from the DFT code's own form of intrinsic atomic orbitals, and bond orders are Wiberg–Mayer indices in similar orbitals.", "spin_orbit_coupling": "Only degenerate radicals' first-order lowering is counted, from their PBE0 orbitals, or for a free atom from the DFT code's built-in PBE atom."}, "check_against_measurements": "This kind of step is unchecked, as the check had no such case. On 16 measured enthalpies of reductive elimination (of H2, CH4, SiH4 or a halogen, mostly from groups 13 and 14), ωB97M-V is off by a mean of 11 kJ/mol (3.7%), and passes the marks that were set beforehand.", "check_of_the_search": "Of 139 random reactions that were searched again, with 2.5 times the effort and other random starts, 0 of 263 species and 2 of 32 saddles came out over 4 kJ/mol lower. The largest fall in a barrier was 41 kJ/mol (13%). The reaction enthalpies moved by a mean of 0.1 kJ/mol (0.04%). That leaves out 1 whose repeat hadn't ended.", "products_less_reactants": {"enthalpy_at_298_K_kJ_per_mol": {"ωB97M-V": 91.0, "PBE0-D3(BJ)": 102.5, "r²SCAN-D4": 93.0, "ωB97M(2)": 93.3, "CCSD(T)": 88.7}, "agreement": "The 5 values agree on its sign. They span 14 kJ/mol, or 15% of ωB97M-V's.", "its_parts_kJ_per_mol": {"ωB97M-V electronic energy": 106.8, "spin–orbit shift": 0.0, "PBE0-D3(BJ) zero-point energy": -20.5, "heating to 298 K": 4.6}, "PBE0-D3(BJ)_entropy_at_298_K_J_per_mol_K": 152, "ωB97M-V_Gibbs_energy_at_1_bar_kJ_per_mol": {"298 K": 46, "500 K": 15, "700 K": -15}, "D3(BJ)_dispersion's_part_of_PBE0's_value_kJ_per_mol": 10.3}, "barrier": {"path": "One step, in the reactant's spin, in which a hydrogen moves from the ligand's β carbon to the centre, through a four-membered ring. No other mechanism was searched, and one may be faster.", "search": "It's the lowest found in 16 tries with the learned potential OrbMol-v2, refined in PBE0-D3(BJ). Only the potential's own saddle, which lies close by, was followed downhill to both sides.", "check_against_measurements": "This reaction counts as unchecked, as the check had too few cases like it. A check on 9 measured activation energies (of β-hydride elimination from alkyls of B, Al and Ga, and of the decay of SiH4, Si2H6 and GeH4) missed its marks, as only 5 gave a saddle in PBE0. With ωB97M-V added for such saddles, 9 of the same cases give one, and ωB97M-V is off by a mean of 10 kJ/mol (6.3%), and most on Si2H6, whose saddle lies under its products. Its changes between like molecules are 83% off, and too few are clear for a verdict.", "from_the_separate_reactants_to_the_saddle_without_tunnelling": {"enthalpy_at_298_K_kJ_per_mol": {"ωB97M-V": 293.2, "PBE0-D3(BJ)": 271.3, "r²SCAN-D4": 254.1, "ωB97M(2)": 294.0, "CCSD(T)": 280.1}, "agreement": "The 5 values agree on its sign. They span 40 kJ/mol, or 14% of ωB97M-V's.", "its_parts_kJ_per_mol": {"ωB97M-V electronic energy": 312.3, "spin–orbit shift": 0.0, "PBE0-D3(BJ) zero-point energy": -19.3, "heating to 298 K": 0.1}, "PBE0-D3(BJ)_entropy_at_298_K_J_per_mol_K": 3, "ωB97M-V_Gibbs_energy_at_1_bar_kJ_per_mol": {"298 K": 292, "500 K": 292, "700 K": 291}, "D3(BJ)_dispersion's_part_of_PBE0's_value_kJ_per_mol": 0.8}, "saddle_in_PBE0-D3(BJ)": {"imaginary_wavenumber_cm⁻¹": 1200, "breaking": [{"bond": "C–H", "length_Å": 1.341, "order": 0.47}, {"bond": "P–C", "length_Å": 2.598, "order": 0.54}], "forming": [{"bond": "P–H", "length_Å": 1.723, "order": 0.5}], "moving_hydrogen's_intrinsic_charge_e": 0.14, "centre's_intrinsic_charge_e": -0.09, "atoms_Å": "P 0.000 0.000 0.000; H -1.148 0.274 0.845; H 0.481 1.320 0.174; C 1.336 -0.849 -2.925; C 1.718 0.194 -1.939; C 2.549 -0.076 -0.845; H 2.096 -0.908 -3.716; H 1.277 -1.833 -2.457; H 0.382 -0.632 -3.403; H 1.502 1.225 -2.193; H 3.111 0.746 -0.413; H 3.063 -1.035 -0.842; H 1.684 -0.330 0.147"}}, "rates": {"method": "Transition-state theory for this one path, with no tunnelling or recrossing. It's capped where the step or its reverse would outrun the collisions of hard spheres 5 Å across. It's the forward rate alone, in the high-pressure limit, so a small molecule at a reactor's pressure can be far slower, and a surface far faster. The rates aren't checked against measurements, and an error of 10 kJ/mol changes one 8-fold at 300 °C. The methods share their entropies, whose error can be tenfold too, and isn't in the spread.", "200 °C": {"log10_of_the_rate_per_s": {"ωB97M-V": -19.2, "PBE0-D3(BJ)": -16.8, "r²SCAN-D4": -14.9, "ωB97M(2)": -19.3, "CCSD(T)": -17.8}, "spread_across_methods_in_powers_of_ten": 4.4, "in_ωB97M-V": {"set_by": "the saddle", "ΔH_kJ_per_mol": 293, "log10_of_the_prefactor_of_exp(−ΔH/RT)_per_s": 13.2}}, "300 °C": {"log10_of_the_rate_per_s": {"ωB97M-V": -13.5, "PBE0-D3(BJ)": -11.5, "r²SCAN-D4": -9.9, "ωB97M(2)": -13.6, "CCSD(T)": -12.3}, "spread_across_methods_in_powers_of_ten": 3.6, "in_ωB97M-V": {"set_by": "the saddle", "ΔH_kJ_per_mol": 294, "log10_of_the_prefactor_of_exp(−ΔH/RT)_per_s": 13.3}}, "400 °C": {"log10_of_the_rate_per_s": {"ωB97M-V": -9.4, "PBE0-D3(BJ)": -7.7, "r²SCAN-D4": -6.4, "ωB97M(2)": -9.5, "CCSD(T)": -8.4}, "spread_across_methods_in_powers_of_ten": 3.1, "in_ωB97M-V": {"set_by": "the saddle", "ΔH_kJ_per_mol": 294, "log10_of_the_prefactor_of_exp(−ΔH/RT)_per_s": 13.3}}}, "species": [{"species": "PH2(iPr)", "name": "isopropylphosphine", "formula": "C3H9P", "spin": "singlet", "starts_relaxed": {"by the learned potential": 24, "by DFT, until clearly higher": 2}, "in_PBE0-D3(BJ)": {"bonds_to_the_centre": [{"ligand": "H", "count": 2, "distances_Å": {"P–H": 1.421}, "bond_order": 0.98, "relaxed_force_constant_N_per_m": 327, "ligand's_intrinsic_charge_e": -0.01}, {"ligand": "iPr", "count": 1, "distances_Å": {"P–C": 1.862}, "bond_order": 0.97, "relaxed_force_constant_N_per_m": 260, "ligand's_intrinsic_charge_e": -0.12}], "angles_degrees": {"C–P–H": [97, 98], "H–P–H": [93]}, "centre's_charge_e": {"intrinsic": 0.15, "Bader": 1.45}, "dipole_moment_D": 1.33, "highest_filled_level_eV": -7.08, "orbital_gap_eV": 6.82, "zero_point_energy_kJ_per_mol": 292.7, "entropy_at_298_K_J_per_mol_K": 323, "strongest_harmonic_infrared_bands_[cm⁻¹,km/mol]": [[2378, 50], [2390, 68], [3035, 64], [3105, 52], [3124, 39]], "atoms_Å": "P 0.000 0.000 0.000; H -0.527 -0.908 -0.958; H -0.457 1.140 -0.718; C -1.233 1.043 2.238; C -1.409 -0.072 1.215; C -2.788 -0.035 0.578; H -1.331 2.024 1.763; H -1.999 0.977 3.014; H -0.256 1.002 2.721; H -1.278 -1.032 1.727; H -2.938 0.904 0.040; H -3.570 -0.110 1.340; H -2.927 -0.851 -0.131"}}, {"species": "PH3", "name": "phosphine", "formula": "H3P", "spin": "singlet", "starts_relaxed": {"by the learned potential": 16, "by DFT, until clearly higher": 3}, "in_PBE0-D3(BJ)": {"bonds_to_the_centre": [{"ligand": "H", "count": 3, "distances_Å": {"P–H": 1.419}, "bond_order": 1.0, "relaxed_force_constant_N_per_m": 334, "ligand's_intrinsic_charge_e": 0.01}], "angles_degrees": {"H–P–H": [93]}, "centre's_charge_e": {"intrinsic": -0.03, "Bader": 1.5}, "dipole_moment_D": 0.63, "highest_filled_level_eV": -7.89, "orbital_gap_eV": 7.65, "zero_point_energy_kJ_per_mol": 62.8, "entropy_at_298_K_J_per_mol_K": 210, "strongest_harmonic_infrared_bands_[cm⁻¹,km/mol]": [[1002, 17], [1131, 22], [2407, 29], [2418, 100]], "atoms_Å": "P 0.000 0.000 0.000; H 1.240 -0.593 -0.353; H 0.581 1.280 0.195; H 0.134 -0.353 1.368"}}, {"species": "propene", "name": "propene", "formula": "C3H6", "smiles": "C=CC", "spin": "singlet"}], "run_times": ["search over shapes, conformers and spins, with the learned potential OrbMol-v2, 3 runs (4 to 13 atoms): 12 to 24 s each on 4 vCPUs (AMD EPYC).", "PBE0-D3(BJ) relaxations and vibrations, in the DFT code, 3 runs (4 to 13 atoms): 8 to 75 s each on 4 vCPUs (AMD EPYC).", "single points in four functionals, with PBE0's charges and bond orders, in the DFT code, 4 runs (4 to 13 atoms): 10 to 106 s each on 4 vCPUs (AMD EPYC).", "CCSD(T) in a triple-zeta basis, and MP2 in a quadruple-zeta one, in the DFT code, 2 runs (13 atoms): 24 to 32 s each on 16 vCPUs (AMD EPYC).", "CCSD(T) in a triple-zeta basis, and MP2 in a quadruple-zeta one, in the DFT code (4 atoms): 3 s on 4 vCPUs (AMD EPYC).", "CCSD(T) in a triple-zeta basis, and MP2 in a quadruple-zeta one, in the DFT code (9 atoms): 7 s on 8 vCPUs (AMD EPYC).", "search for the saddle point, with the learned potential OrbMol-v2 (13 atoms): 148 s on 4 vCPUs (AMD EPYC).", "PBE0-D3(BJ) saddle search and vibrations, in the DFT code (13 atoms): 59 s on 4 vCPUs (AMD EPYC)."]}